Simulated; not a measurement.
{"formula": "BaRh(SO4)2", "space_group": "P-1", "property": "magnetic ordering temperature, exchange couplings and magnons", "method": {"name": "r²SCAN fit to collinear orders' energies, with a classical Monte Carlo", "program": "The DFT code and UppASD 6.0.2", "known_error": "On insulators in our tests, it came within a quarter of the measured ordering temperature for 8 of 17, and was mostly too high."}, "notes": ["These values belong to the calculated collinear order, which may well not be the real one, and another order would have others.", "The couplings are from the energies of collinear orders, with the relaxed crystal held. 17 runs were made, in cells of up to 48 atoms. The k-meshes have 16 to 30 points.", "The model leaves out anisotropy, which can hold a collinear order against a small gain.", "The Curie–Weiss temperature is much rougher than an ordering temperature, and can have the wrong sign where couplings compete.", "A coupling's neighbours are the number of such pairs that an atom of its first site has, on average.", "With the same couplings, quantum spins S would have mean-field and Curie–Weiss temperatures (S + 1)/S times as large as these classical ones.", "The remaining notes are on the crystal's structure and ground state.", "r²SCAN can choose the wrong magnetic order, or give one to a crystal that really has none."], "caution": "Some of these results are doubtful; see the notes after them.", "values": {"curie_temperature_K": null, "mean_field_temperature_K": null, "curie_weiss_temperature_K": -0.47, "model_keeps_the_order": false, "magnon_bandwidth_meV": null, "mean_spins_with_what_they_induce_μB": {"Rh": 1.0}, "chief_couplings": [{"pair": "Rh–Rh", "distance_Å": 4.75, "neighbours": 2, "J_meV": -0.08}, {"pair": "Rh–Rh", "distance_Å": 4.88, "neighbours": 2, "J_meV": -0.21}, {"pair": "Rh–Rh", "distance_Å": 5.36, "neighbours": 2, "J_meV": 0.22}]}, "structure": {"cell": {"a": 4.746, "b": 4.884, "c": 8.005, "alpha": 81.22, "beta": 85.87, "gamma": 67.67}, "sites": [["Ba", "1a", 0, 0, 0], ["Rh", "1b", 0, 0, 0.5], ["S", "2i", 0.3903, 0.3732, 0.2841], ["O", "2i", 0.2393, 0.2736, 0.4336], ["O", "2i", 0.2717, 0.8079, 0.7097], ["O", "2i", 0.2906, 0.3339, 0.1209], ["O", "2i", 0.3357, 0.6912, 0.2836]], "relaxed_in": "r²SCAN", "starting_structure": "a calculated one from the Alexandria database"}, "ground_state": {"method": "r²SCAN", "program": "dft", "energy_above_hull_meV_per_atom": 74, "magnetic_order": "ferromagnetic", "kind_of_order_is_decided_in_this_method": false}, "notes_on_the_results": {"notes": ["They are fitted to E = −Σ J e·e over pairs of unit vectors, so a positive J favours parallel spins. There are 7 couplings, out to 9.1 Å, which take in those of longer bonds. Of the couplings, 4 are too small to tell from none, and taken as none. The fit has no separate term for 2 bonds within that reach, the shortest at 8.00 Å, so their couplings are either missing or taken in by others. The fit misses the energies by 0.01 meV per spin, where those energies span 0.87 meV per spin. One of the orders lies 0.58 meV per spin below the calculated order.", "All of one atom's couplings add up to: Rh −0.12 meV.", "Cooled in UppASD, the model ends in a spiral or canted state, 0.57 meV per spin below this order. In that state the Rh–Rh pairs at 4.75 Å that are parallel in this order have a mean cosine of −1.00, and the Rh–Rh pairs at 4.88 Å that are parallel in this order have a mean cosine of −1.00.", "In a classical Monte Carlo (UppASD) the cooled state orders at 1.8 K, against 3.9 K in mean field. Since that state isn't the collinear order that was calculated, neither of its temperatures is given as a value. In one direction its order has next to no stiffness, since its layers or chains are hardly coupled or since couplings cancel, and a lone layer or chain of such spins never quite orders. So the Monte Carlo's figure is only an estimate: the temperature at which the order spreads across the finite sample that was simulated, or across one of its layers. Whether and where the real crystal orders would depend on its anisotropy and on quantum fluctuations, which are left out.", "The remaining notes are on the crystal's structure and ground state.", "The crystal's relaxation began in space group C2/m with 12 atoms in the primitive cell, and didn't keep that symmetry.", "The magnetic order is undecided, since the lowest states are too close to rank with confidence.", "The gap depends on the order: in r²SCAN and on the same k-points, another state, with opposed spins and no net moment, has a gap that is 0.05 eV narrower.", "Without a U, the gap in r²SCAN of a compound with moments on an open d shell can be several times too narrow.", "The ground state leaves out spin–orbit coupling, which is strong on Rh, and can change or remove the moments, and with them the order and any gap."]}, "run_times": {"this_property": ["r²SCAN single point, 17 runs (spin-polarised): from 11 s (24 atoms, 30 k-points) to 25 s (48 atoms, 3×3×3 k-mesh) on 16 vCPUs (AMD EPYC), summing to 5.5 min.", "UppASD, classical Heisenberg Monte Carlo temperature scan with the model's ground state (2 spins and 6 couplings per cell, supercells of some thousands of spins): 67 s on 16 vCPUs (AMD EPYC).", "Together these used 1.8 vCPU-hours."]}}